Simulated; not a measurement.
{"property": "XPS core-level shifts at a defect", "host": "β-Ga₂O₃", "formula": "Ga2O3", "space_group": "C2/m", "defect": "C on a site of O next to N on a site of O", "symbol": "C_O–N_O(-1)", "charge": -1, "series": ["Core-level shifts of C in β-Ga₂O₃", "Core-level shifts of N in β-Ga₂O₃", "Core-level shifts of the host's atoms around a guest on a site of O next to N on a site of O in β-Ga₂O₃"], "method": "Every value is calculated by DFT, and not measured, in the plane-wave PAW program VASP 6.6.1. The cell has 170 sites, on a lattice from r²SCAN in our DFT code, with one mean-value k-point, a cutoff of 410 eV, a finer grid for the density than usual and the PAW files C, Ga_d_GW, N and O. The start is the lowest state of this charge in an earlier search of many sites, shapes and spins, in r²SCAN and HSE06. Its relaxation is in the meta-GGA r²SCAN, as a closed shell. That state's bonds, charges and core levels are used to choose at most three atoms, within 5.5 Å of the defect. On that structure, r²SCAN, the screened hybrid HSE06 and the GGA PBEsol give each one's binding energy as the difference of two total energies (ΔSCF), without and with a whole core hole. Its electron leaves the cell, the valence electrons relax, and the atoms and the other core electrons are held. The hole has no spin, and there is no spin–orbit coupling. Such an energy holds a constant of the PAW file, so only its shift is given, from a reference in the same supercell. Our own code aligns each cell with the perfect one by its far atoms' core levels, and takes out the potential of a charged defect's images, as Kumagai and Oba's point charges (Phys. Rev. B 89, 195205) in the crystal's calculated static permittivity. Bader charges are from critic2, with the smooth valence density summed in the whole density's basins, so they can differ from all-electron ones. The warm-ups start from neutral atoms' density, which in a charged cell draws a harmless warning from VASP's mixer (BRMIX).", "definitions": "A positive shift is to a higher binding energy. It's that between two peaks of one sample, with one Fermi level, in the limit of few defects. A defect that moves the Fermi level also moves all the peaks together, which isn't counted. A charged defect's own potential is counted, with no screening by free carriers or by a nearby defect of the other sign. The initial-state part is from the Kohn–Sham core level in the ground state, and the screening part is the rest, which is negative where the electrons screen the hole better than at the reference. The final state is the one that an SCF with a closed shell reached, and there are no satellites, widths or intensities. Few atoms lie beside a dilute defect, so a shift doesn't show that its peak could be seen. A small v is a vacancy.", "lab_check": "This method missed its lab check, whose mark was a mean miss of 25%. On 36 shifts of a host's atom with one or two known bonds changed, r²SCAN's mean miss was 0.63 eV, or 56% of the measured shifts' mean size (59% in HSE06 and 52% in PBEsol). Of the 34 that were measured at 0.3 eV or more, it gave 33 the right sign and 1 almost no shift, but it gave the smaller shift of Si–H in silicon the wrong sign. All are lines of O, C, Si, Ge or As, so no metal's line was checked, and none was measured at a lone defect in a bulk crystal. They are of the same bond at a surface, at an interface or in a film, where its strain, screening and charge differ. Our shift was too large in 13 of the 14 where our defect was charged (mostly O–H), and too small in 15 of the 22 where it was neutral. On 6 shifts between two forms of a guest, mostly in heavily doped or implanted samples, r²SCAN's mean miss was 2.55 eV (89%), with every sign right. Most of that miss is from two shifts in SiO₂ between forms of opposite charge, which it made about 2.5 times too large.", "known_error": "In our tests in r²SCAN, a cell about twice as large moved 35 shifts at 16 charged defects by a mean 0.02 eV (1.5% of their mean size) and at most 0.08, and 12 shifts at 6 neutral ones by a mean 0.04 eV (6%) and at most 0.15, at a deep defect in silicon. A cutoff of 600 eV with harder PAW files for the light elements moved 20 shifts by a mean 0.01 eV (0.7%). Like atoms' core levels in the perfect cells differ by up to 0.04 eV, and mostly by under 0.01, so a shift of under 0.1 eV means little. Searching 61 defects again, with three times the random moves, found a lower state at 7 of their 183 stable charges (4%).", "lines": [{"line": "C 1s", "atom": "C1", "which": "the defect's own C", "neighbours_in_r²SCAN": "1 N at 1.56 Å and 3 Ga at 1.93 to 1.97 Å", "Bader_charge_in_r²SCAN_e": -0.84, "against": "the line of C_i(+4) in the same crystal", "note": "With the hole in the reference the lowest empty level lies only 0.03 eV in r²SCAN above the highest filled one, at this k-point, and the far atoms feel only part of the charge that they do of a hole in the perfect crystal (50% in r²SCAN). So some charge may have fallen towards that hole, or another final state may lie close by, and this shift is less sure.", "shift_eV": {"r²SCAN": -9.44, "HSE06": -9.94}, "no_value": {"PBEsol": "Its reference gave no value. With the core hole, the far atoms feel about half of the usual charge or less, by a rough test of ours. So unless a filled defect level is only polarised, the valence band may have given the defect much of an electron, leaving a hole spread over the cell, whose energy this cell can't give."}, "agreement_between_methods": "The two methods agree on the sign. They span 0.50 eV, or 5% of their mean size.", "parts_in_r²SCAN_eV": {"initial_state": -8.4, "screening": -1.04}, "alignment_and_images_included_in_r²SCAN_eV": -1.49, "reference_sites_in_r²SCAN": [{"neighbours": "3 O at 1.29 to 1.30 Å", "Bader_charge_e": 2.3}]}, {"line": "N 1s", "atom": "N2", "which": "the defect's own N", "neighbours_in_r²SCAN": "1 C at 1.56 Å and 3 Ga at 1.92 to 2.00 Å", "Bader_charge_in_r²SCAN_e": -1.35, "against": "the line of N_O(-1) in the same crystal", "shift_eV": {"r²SCAN": 1.79, "HSE06": 1.8, "PBEsol": 1.7}, "agreement_between_methods": "The three methods agree on the sign. They span 0.10 eV, or 6% of their mean size.", "parts_in_r²SCAN_eV": {"initial_state": 1.78, "screening": 0.01}, "alignment_and_images_included_in_r²SCAN_eV": 0.02, "reference_sites_in_r²SCAN": [{"neighbours": "4 Ga at 1.85 to 1.97 Å", "Bader_charge_e": -1.59}]}, {"line": "Ga 2p", "atom": "Ga7", "which": "the Ga whose bonds the defect changes most, or one of several such, which is on or near a site of its own, 2.0 Å from the nearest part of the defect", "neighbours_in_r²SCAN": "1 C at 1.97 Å and 5 O at 1.97 to 2.25 Å", "Bader_charge_in_r²SCAN_e": 1.77, "against": "the line of Ga on the same kind of site in the perfect crystal", "shift_eV": {"r²SCAN": -0.88, "HSE06": -0.92, "PBEsol": -0.84}, "shift_from_the_mean_line_of_all_its_sites_eV": {"r²SCAN": -0.93, "HSE06": -0.96, "PBEsol": -0.91}, "agreement_between_methods": "The three methods agree on the sign. They span 0.08 eV, or 9% of their mean size.", "parts_in_r²SCAN_eV": {"initial_state": -0.59, "screening": -0.29}, "alignment_and_images_included_in_r²SCAN_eV": -0.27, "reference_sites_in_r²SCAN": [{"share": 0.5, "neighbours": "4 O at 1.84 to 1.87 Å", "Bader_charge_e": 1.91, "shift_from_the_mean_eV": 0.04}, {"is_this_atom's": true, "share": 0.5, "neighbours": "6 O at 1.94 to 2.08 Å", "Bader_charge_e": 2.0, "shift_from_the_mean_eV": -0.04}]}], "structure_in_r²SCAN": {"shape": "One C lies 0.65 Å from a 3-fold site of O, with 1 N at 1.56 Å and 3 Ga at 1.93 to 1.97 Å. One N lies 0.60 Å from a 3-fold site of O, with 1 C at 1.56 Å and 3 Ga at 1.92 to 2.00 Å. Those two atoms are 1.56 Å apart. The site of O that holds C is of kind 2 of 3, which has 3 Ga at 1.84 to 1.94 Å in the perfect crystal. The site of O that holds N is of kind 2 of 3, which has 3 Ga at 1.84 to 1.94 Å in the perfect crystal.", "largest_force_eV_per_Å": 0.02, "triplet_above_the_closed_shell_at_this_structure_and_k_point_eV": 2.72, "nearest_and_most_shifted_atoms": {"columns": "atom, x, y and z (Å from the defect's middle), Bader charge (e), and initial-state shift (eV; C 1s, Ga 2p, N 1s and O 1s) from its own site in the perfect crystal, or for one of the defect's own atoms from its reference", "rows": ["C1 -0.197 0.000 0.757 -0.84 -8.40", "N2 0.197 0.000 -0.757 -1.35 +1.78", "Ga3 -0.651 1.518 -1.563 +1.82 -0.41", "Ga4 -0.655 -1.514 -1.567 +1.82 -0.41", "Ga5 0.668 -1.498 1.616 +1.67 -0.75", "Ga6 0.672 1.496 1.617 +1.67 -0.74", "Ga7 -2.144 0.001 1.063 +1.77 -0.59", "Ga8 2.193 -0.001 -0.940 +1.92 -0.31", "O9 2.142 -1.633 0.411 -1.31 -0.68", "O10 -2.091 1.700 -0.402 -1.31 -0.80", "O11 2.146 1.631 0.412 -1.31 -0.67", "O12 -2.094 -1.697 -0.404 -1.31 -0.79", "O13 2.543 -1.502 -2.157 -1.31 -0.30", "O14 2.549 1.500 -2.155 -1.30 -0.29", "O15 0.344 3.065 -1.337 -1.30 -0.41", "O16 0.335 -3.065 -1.343 -1.30 -0.42", "O17 -0.281 3.094 1.418 -1.30 -0.56"]}, "references": {"C_i(+4)": "One C lies between the sites, with 3 O at 1.29 to 1.30 Å. Of the host's other atoms, these have drawn apart: Ga–O from 1.94 to 2.81 Å and Ga–O from 1.94 to 2.80 Å.", "N_O(-1)": "One N lies on a 4-fold site of O, with 4 Ga at 1.85 to 1.97 Å. The site of O that holds N is of kind 1 of 3, which has 4 Ga at 1.87 to 2.07 Å in the perfect crystal."}, "primitive_cell_Å": ["0.0000 3.0398 0.0000", "-1.3888 0.0000 5.6410", "6.1283 -1.5199 0.0022"], "supercell_matrix": [[-2, -2, -1], [-4, 1, 0], [1, -1, -2]], "nearest_image_Å": 12.6}, "run_times": ["r²SCAN relaxation in VASP, with core levels and a triplet's single point, 3 runs (170 to 171 atoms): 1,278 to 2,751 s each on 16 vCPUs (AMD EPYC).", "r²SCAN relaxation of the perfect cell in VASP, with core levels (170 atoms): 1,010 s on 16 vCPUs (AMD EPYC).", "r²SCAN single point in VASP, and its Bader charges in critic2, 4 runs (170 to 171 atoms): 513 to 634 s each on 16 vCPUs (AMD EPYC).", "r²SCAN single points without a core hole and with each, in VASP, from a semilocal warm-up, 5 runs (170 to 171 atoms): 1,488 to 2,211 s each on 16 vCPUs (AMD EPYC).", "HSE06 single point without a core hole, in VASP, from a semilocal warm-up, 4 runs (170 to 171 atoms): 1,818 to 3,165 s each on 16 vCPUs (AMD EPYC, Intel Xeon).", "HSE06 single point with a core hole, in VASP, from a semilocal warm-up, 10 runs (170 to 171 atoms): 2,048 to 4,410 s each on 16 vCPUs (AMD EPYC, Intel Xeon).", "PBEsol single points without a core hole and with each, in VASP, from a semilocal warm-up, 5 runs (170 to 171 atoms): 427 to 1,063 s each on 16 vCPUs (AMD EPYC, Intel Xeon).", "PBEsol single point without a core hole, in VASP, from a semilocal warm-up (170 atoms): 371 s on 16 vCPUs (AMD EPYC)."]}